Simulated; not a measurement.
{"formula": "KLaGa2I6", "space_group": "R3", "property": "electric field gradients and quadrupole couplings", "method": {"name": "r²SCAN+rVV10", "program": "dft", "known_error": "In our tests on 74 crystals, 83 quadrupole couplings of various elements lay typically 10% from the measured ones, and within 25% four times in five, though small ones can be far off."}, "notes": ["The gradients are for atoms at rest. Vzz is the tensor's principal value of largest size. A coupling is the size of eQVzz/h, for the isotope's tabulated quadrupole moment Q (Stone, IAEA, INDC(NDS)-0833, 2021). A site's number counts its element's sites in the structure's order.", "Spin–orbit coupling is left out, which can move the gradients at and beside I. In our tests it moved some heavy elements' by next to nothing, and Bi's in Bi₂Se₃ by over half.", "The remaining notes are on the crystal's structure and ground state.", "The gap of a halide in r²SCAN+rVV10 is typically 25 to 35% too narrow, by our tests."], "caution": "Some of these results are doubtful; see the notes after them.", "structure": {"cell": {"a": 8.198, "c": 22.223}, "sites": [["K", "3a", 0, 0, 0], ["La", "3a", 0, 0, 0.4893], ["Ga", "3a", 0, 0, 0.3016], ["Ga", "3a", 0, 0, 0.8103], ["I", "9b", 0.0107, 0.3343, 0.563], ["I", "9b", 0.0127, 0.626, 0.0651]], "relaxed_in": "r²SCAN+rVV10", "starting_structure": "a calculated one from the Alexandria database"}, "values": {"sites": {"K": {"Vzz_1e21_V_per_m2": 0.37, "asymmetry": 0.0, "isotope": "39K", "quadrupole_coupling_size_MHz": 0.536, "highest_NQR_line_MHz": 0.268}, "La": {"Vzz_1e21_V_per_m2": 0.2, "asymmetry": 0.0, "isotope": "139La", "quadrupole_coupling_size_MHz": 0.998, "highest_NQR_line_MHz": 0.214}, "Ga1": {"Vzz_1e21_V_per_m2": -0.089, "asymmetry": 0.0, "isotope": "69Ga", "quadrupole_coupling_size_MHz": 0.37, "highest_NQR_line_MHz": 0.185}, "Ga2": {"Vzz_1e21_V_per_m2": -0.111, "asymmetry": 0.0, "isotope": "69Ga", "quadrupole_coupling_size_MHz": 0.458, "highest_NQR_line_MHz": 0.229}, "I1": {"Vzz_1e21_V_per_m2": -12.3, "asymmetry": 0.68, "Vzz_axis": "at 89° to its shortest bond (to La)", "isotope": "127I", "quadrupole_coupling_size_MHz": 204, "highest_NQR_line_MHz": 56.8}, "I2": {"Vzz_1e21_V_per_m2": -12.8, "asymmetry": 0.88, "Vzz_axis": "at 75° to its shortest bond (to Ga)", "isotope": "127I", "quadrupole_coupling_size_MHz": 212, "highest_NQR_line_MHz": 57.3}}}, "ground_state": {"method": "r²SCAN+rVV10", "program": "dft", "energy_above_hull_meV_per_atom": 117, "magnetic_order": "none"}, "notes_on_the_results": {"notes": ["By Löwdin's projections, I1's p orbital along the axis of Vzz holds 1.87 electrons, and the two across it 1.73 each on average; I2's p orbital along the axis of Vzz holds 1.86 electrons, and the two across it 1.73 each on average. These counts move charge from anions to cations, so they compare only between sites with like neighbours, and to about 0.03 electron. In our tests an imbalance of under 0.2 electron followed the gradient poorly.", "Where the asymmetry is near 1, Vzz's sign and axis say little."]}, "run_times": {"this_property": ["r²SCAN+rVV10 single point with electric field gradients (10 atoms, 98 k-points): 70 s on 4 vCPUs (Intel Xeon).", "r²SCAN+rVV10 single point (10 atoms, 98 k-points): 81 s on 4 vCPUs (Intel Xeon).", "Together these used 10 vCPU-minutes."]}}